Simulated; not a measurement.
{"formula": "Cs2Ce2O5", "space_group": "C2/m", "property": "Bader charges", "method": {"name": "r²SCAN, with Bader's analysis of the density", "program": "our DFT code", "known_error": "In our tests on over 100 crystals, our DFT code's and VASP's mean charges of an element differed by 0.01 e in the median, and by about 0.3 e at most, in perchlorates, where our DFT code's match a calculation with all the electrons."}, "notes": ["Sites are numbered by element in the order of the structure's list, and are given only where an element's atoms differ by 0.05 e or more.", "A Bader charge is not an oxidation state: in a salt it's usually smaller, and in an alloy it also counts how the atoms share the space.", "Our own script averages the atoms' charges, and gives any maximum of the density on a bond between two like atoms of a non-metal or metalloid to those atoms.", "The remaining notes are on the crystal's structure and ground state.", "The gap in r²SCAN is typically 20 to 30% too narrow, by our tests."], "structure": {"cell": {"a": 13.27, "b": 4.355, "c": 7.466, "beta": 100.33}, "sites": [["Cs", "4i", 0.3902, 0, 0.6424], ["Ce", "4i", 0.1442, 0, 0.8971], ["O", "2a", 0, 0, 0], ["O", "4i", 0.1347, 0, 0.6301], ["O", "4i", 0.3174, 0, 0.0233]], "relaxed_in": "r²SCAN", "starting_structure": "a calculated one from the Alexandria database"}, "values": {"mean_charges_e": {"Cs": 0.85, "Ce": 2.27, "O": -1.25}, "charges_of_unlike_sites_e": {"O1": -1.26, "O2": -1.22, "O3": -1.27}, "mean_basin_volumes_Å3": {"Cs": 38.0, "Ce": 18.7, "O": 19.5}}, "ground_state": {"method": "r²SCAN", "program": "our DFT code", "energy_above_hull_meV_per_atom": 97, "magnetic_order": "none"}, "run_times": {"this_property": ["Our DFT code, r²SCAN single point with Bader charges (9 atoms, 200 k-points): 24 s on 4 vCPUs (AMD EPYC)."]}}